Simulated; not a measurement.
{"formula": "Ca9Bi3N2", "space_group": "P-3m1", "property": "surface energy and work function", "of": {"face": "(1 0 -1 1)", "terminations": ["Ca6N2, with Ca at 2.35 Å beneath it as cut", "Ca, with CaBi3 at 0.11 Å beneath it as cut"]}, "method": {"name": "r²SCAN+rVV10 on a slab", "program": "dft", "known_error": "In our r²SCAN tests, work functions were 0.2 eV too low on average and up to 0.7 (37 faces of 16 crystals), and five elements' mean surface energies within 21% of measurement; compounds' are untested."}, "notes": ["The surface stress is rough: in our test on one face of a metal, it went from 0.8 to 1.9 N/m with the mesh and the thickness.", "The cut breaks 16.5 Ca–Bi (3.47 to 3.50 Å) and 2.7 Ca–N (2.35 to 2.46 Å) bonds per nm², for the two new faces together.", "The slab's two sides differ, so its energy and stress are their means, and any pair of numbers is in the order of the terminations.", "The slab is bare and stoichiometric. A learned potential (PET-OMat) chose its cut and starting positions, from which r²SCAN+rVV10 relaxed it, with its middle held. A reconstruction may have been missed, and no other thickness was tried.", "The values leave out spin–orbit coupling."], "structure": {"cell": {"a": 6.964, "c": 8.534}, "sites": [["Ca", "3e", 0.5, 0, 0], ["Ca", "6i", 0.1731, 0.8269, 0.3241], ["Bi", "1a", 0, 0, 0], ["Bi", "2d", "1/3", "2/3", 0.6644], ["N", "2d", "1/3", "2/3", 0.1666]], "relaxed_in": "r²SCAN+rVV10", "starting_structure": "a calculated one from the Alexandria database", "slab": {"atoms": 42, "thickness_A": 14.8, "surface_cell": {"a": 6.96, "b": 11.01, "gamma": 71.6}}}, "values": {"mean_surface_energy_J_per_m2": 0.64, "work_function_eV": [3.28, 3.2], "mean_tensile_surface_stress_averaged_over_directions_N_per_m": 1.2, "outer_atoms_move_out_from_slab_middle_A": [{"Ca": 0.22, "N": -0.08}, {"Ca": 0.2}]}, "ground_state": {"method": "r²SCAN+rVV10", "program": "dft", "energy_above_hull_meV_per_atom": 33, "magnetic_order": "none"}, "run_times": {"this_property": ["The learned potential PET-OMat, first guess at the structure, which DFT may not use (14 atoms): 13 s on 4 vCPUs (AMD EPYC).", "The learned potential PET-OMat, screening and relaxations of candidate slabs, 3 runs (at most 112 atoms): from 28 s (1 face) to 6.5 min (12 faces) on 16 vCPUs (AMD EPYC), summing to 8.6 min.", "r²SCAN+rVV10 relaxation in a fixed cell, 4 runs (cell with vacuum): from 19 s (28 atoms, 36 k-points, 5 steps) to 4.0 min (56 atoms, 18 k-points, 7 steps) on 16 vCPUs, summing to 8.8 min.", "r²SCAN+rVV10 single point, 8 runs: from 10 s (14 atoms, 8×8×8 k-mesh) to 3.5 min (56 atoms, 32 k-points, cell with vacuum) on 16 vCPUs, summing to 11 min.", "Together these used 7.7 vCPU-hours.", "These runs were for 4 cuts of its faces together."]}}